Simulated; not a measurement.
{"material": "amorphous Si₄₅Al₃₀B₂₅ oxynitride with 19% N", "family": "silicate glasses and oxynitrides", "design": {"base": "Si", "second": "B", "second_percent": 25, "third": "Al", "third_percent": 30, "fourth": null, "fourth_percent": 0, "nitrogen": 19}, "nominal_atomic_percent": {"Al": 11.65, "B": 9.71, "N": 11.62, "O": 49.55, "Si": 17.47}, "method": "One cell of this glass, which learned potentials quenched from the melt and DFT then relaxed. One cell's values scatter about the glass's. Springs kept the hot anions from pairing. So fast a quench leaves more disorder than a real glass has, and the composition may really crystallise or unmix. VASP then calculated the cells in r²SCAN+rVV10 at one k-point, without spin. A cell counts as relaxed if no force is over 0.15 eV/Å. A learned potential proposes how the ions follow a strain or a field, and directions in which it slides are pinned. That can leave one cell's modulus a fifth too high. The moduli are Voigt's averages, an upper bound. Neighbours are counted within 1.32 times the cation's usual distance to its three nearest anions, and their means are over the cations. The mean bond length averages each kind of bond's median. The formation energy is from the elements' crystals and molecules, whose runs had their own cutoff and k-meshes, with no correction. The electrons' responses are plain r²SCAN's. The spectrum is of independent electrons on a finer mesh, with the empty bands raised by HSE06's shift. Tauc's line is fitted where α is 30,000 to 200,000 per cm, and no gap is given where it ends well below the cells' lowest transitions. The index is at 633 nm, from ε∞ in a finite field, with that spectrum's dispersion.", "check_against_measurements": {"summary": "Against measurements on dense films and bulk glasses of oxides and oxynitrides, this method's mean error, and its root-mean-square error in a change, were: density 1% low and 5% (45 cases); Young's modulus 18% low and 21% (29 cases); index 1% high and 3% (34 cases); dielectric constant κ 3% low and 37% (76 cases); Tauc gap 13% low and 23% (31 cases, and 1 with no value). Over amorphous materials of all sorts, they were 1% high and 2% for 50 bond lengths, and 1% high and 13% for 53 coordination numbers. No formation energy or thermal conductivity was compared.", "properties": {"density": {"bar": "met", "least_change_taken_as_resolved": "12%"}, "Young's modulus": {"bar": "missed, with an error in a change of 21% (23% among films), against a bar of 11% and 64% for predicting no change", "least_change_taken_as_resolved": "26%"}, "refractive index": {"bar": "missed, with an error in a change of 4.1% among films, against a bar of 3.5% and 19% for predicting no change", "least_change_taken_as_resolved": "7%"}, "dielectric constant κ": {"bar": "missed, with an error in a change of 37% (45% among films), against a bar of 15% and 90% for predicting no change", "least_change_taken_as_resolved": "57%"}, "Tauc gap": {"bar": "missed, with an error in a change of 23%, against a bar of 9% and 39% for predicting no change", "least_change_taken_as_resolved": "26%"}, "mean bond length": {"bar": "missed, with an error in a change of 2.7% among films, against a bar of 2% and 22% for predicting no change", "least_change_taken_as_resolved": "4%"}, "mean coordination number": {"bar": "missed, with an error in a change of 13% (15% among films), against a bar of 10% and 69% for predicting no change", "least_change_taken_as_resolved": "17%"}}}, "atoms_in_the_cell": {"Al": 12, "B": 10, "N": 12, "O": 51, "Si": 18}, "density_g_per_cm3": 2.431, "youngs_modulus_gpa": 81.404, "mean_coordination": 3.8, "mean_bond_length_angstrom": 1.66, "formation_energy_ev_per_atom": -2.487, "bulk_modulus_gpa": 62.873, "shear_modulus_gpa": 31.694, "failures": [], "structure_from_the_learned_potential": {"cubic_cell_side_angstrom": 10.939, "positions_angstrom": {"Al": [[9.557, 7.016, 4.976], [4.465, 8.279, 0.162], [6.343, 6.642, 4.445], [7.81, 1.31, 0.412], [0.238, 4.947, 9.813], [2.439, 7.903, 2.654], [4.743, 8.934, 3.077], [3.113, 5.048, 0.912], [7.473, 3.685, 3.266], [2.3, 9.327, 4.926], [0.577, 1.296, 4.752], [10.403, 6.454, 7.586]], "B": [[5.296, 2.042, 2.004], [4.59, 10.378, 9.743], [5.727, 10.693, 1.196], [1.887, 2.757, 0.132], [5.569, 4.673, 2.29], [6.165, 2.018, 9.144], [2.747, 1.809, 2.817], [10.084, 5.183, 2.866], [0.285, 10.288, 6.5], [9.131, 9.422, 7.47]], "N": [[10.109, 9.065, 10.729], [8.959, 8.98, 1.96], [9.796, 1.681, 0.752], [4.017, 1.917, 2.592], [0.795, 3.385, 10.46], [0.866, 7.986, 1.727], [7.22, 2.518, 9.994], [10.669, 5.823, 4.03], [6.135, 1.132, 1.315], [5.004, 10.102, 0.017], [1.371, 1.719, 3.104], [1.672, 6.013, 10.672]], "O": [[7.892, 9.808, 7.759], [10.0, 8.617, 4.347], [7.463, 2.146, 3.977], [10.544, 1.573, 8.879], [2.201, 5.901, 2.237], [3.094, 8.33, 10.069], [6.437, 0.892, 8.417], [0.652, 5.063, 7.973], [9.584, 8.286, 8.113], [7.802, 10.566, 10.872], [3.299, 9.632, 6.263], [0.93, 10.433, 5.263], [2.885, 6.309, 8.21], [9.864, 1.231, 4.327], [8.98, 4.417, 2.959], [9.486, 3.844, 9.778], [7.905, 7.517, 4.2], [6.032, 3.353, 2.12], [5.151, 7.809, 4.267], [7.952, 1.037, 6.223], [4.888, 2.545, 8.996], [10.568, 5.438, 1.552], [2.034, 5.327, 5.741], [1.636, 1.441, 0.567], [7.611, 4.344, 7.964], [5.926, 9.807, 2.206], [5.319, 6.972, 10.389], [1.976, 7.599, 4.403], [6.371, 5.203, 3.317], [5.773, 10.407, 6.405], [6.466, 5.741, 5.923], [4.677, 5.286, 1.577], [6.999, 6.837, 8.319], [0.785, 1.939, 6.394], [10.055, 6.388, 9.451], [7.351, 5.282, 10.41], [2.266, 1.727, 8.651], [3.966, 1.342, 6.759], [0.942, 7.901, 8.822], [3.033, 3.414, 0.413], [0.204, 7.12, 6.143], [4.152, 10.45, 8.56], [9.898, 9.998, 6.52], [8.926, 6.176, 6.578], [0.92, 10.618, 7.655], [3.969, 7.934, 1.773], [7.672, 7.921, 10.641], [3.075, 9.532, 3.391], [7.925, 10.368, 4.146], [0.275, 10.547, 1.942], [3.165, 3.83, 7.495]], "Si": [[0.878, 1.314, 7.89], [7.05, 0.123, 7.158], [8.327, 0.961, 4.627], [8.436, 9.177, 0.337], [2.255, 7.155, 9.46], [7.852, 4.0, 9.551], [10.359, 2.454, 10.263], [4.267, 10.683, 6.907], [2.218, 5.105, 7.337], [0.93, 6.377, 1.3], [1.052, 6.346, 4.945], [6.816, 6.747, 9.938], [0.392, 1.186, 1.624], [10.63, 9.13, 1.46], [8.62, 8.996, 3.625], [7.414, 5.761, 7.183], [3.608, 2.365, 7.988], [10.416, 8.031, 9.505]]}}, "structure_relaxed_by_dft": {"cubic_cell_side_angstrom": 10.948, "positions_angstrom": {"Al": [[9.563, 7.02, 4.986], [4.462, 8.293, 0.151], [6.355, 6.641, 4.443], [7.821, 1.322, 0.42], [0.22, 4.948, 9.814], [2.445, 7.903, 2.655], [4.748, 8.938, 3.064], [3.124, 5.048, 0.918], [7.482, 3.676, 3.256], [2.302, 9.333, 4.921], [0.577, 1.3, 4.758], [10.422, 6.474, 7.595]], "B": [[5.298, 2.034, 2.0], [4.581, 10.393, 9.744], [5.734, 10.697, 1.181], [1.893, 2.766, 0.119], [5.575, 4.676, 2.296], [6.178, 2.027, 9.163], [2.742, 1.813, 2.818], [10.09, 5.185, 2.875], [0.291, 10.294, 6.511], [9.139, 9.429, 7.482]], "N": [[10.119, 9.079, 10.741], [8.972, 8.985, 1.965], [9.809, 1.699, 0.766], [4.017, 1.908, 2.598], [0.799, 3.392, 10.454], [0.87, 7.993, 1.722], [7.232, 2.53, 10.011], [10.674, 5.812, 4.048], [6.131, 1.131, 1.303], [5.005, 10.111, 0.006], [1.36, 1.73, 3.111], [1.672, 6.016, 10.677]], "O": [[7.899, 9.818, 7.774], [10.013, 8.62, 4.353], [7.475, 2.143, 3.978], [10.55, 1.567, 8.895], [2.211, 5.91, 2.232], [3.097, 8.336, 10.062], [6.45, 0.889, 8.449], [0.654, 5.075, 7.975], [9.598, 8.29, 8.122], [7.818, 10.588, 10.89], [3.3, 9.637, 6.259], [0.937, 10.442, 5.27], [2.892, 6.313, 8.211], [9.871, 1.218, 4.347], [8.981, 4.421, 2.955], [9.501, 3.855, 9.787], [7.914, 7.52, 4.204], [6.034, 3.35, 2.131], [5.152, 7.798, 4.244], [7.948, 1.037, 6.236], [4.896, 2.547, 8.996], [10.584, 5.445, 1.56], [2.053, 5.345, 5.739], [1.631, 1.45, 0.567], [7.611, 4.354, 7.978], [5.935, 9.803, 2.19], [5.327, 6.987, 10.398], [1.961, 7.613, 4.397], [6.388, 5.2, 3.326], [5.775, 10.416, 6.425], [6.48, 5.755, 5.93], [4.687, 5.295, 1.583], [7.014, 6.852, 8.332], [0.781, 1.935, 6.408], [10.062, 6.394, 9.464], [7.376, 5.302, 10.423], [2.269, 1.733, 8.671], [3.962, 1.34, 6.767], [0.938, 7.891, 8.822], [3.046, 3.423, 0.393], [0.206, 7.129, 6.147], [4.13, 10.455, 8.562], [9.914, 10.006, 6.539], [8.938, 6.194, 6.596], [0.924, 10.629, 7.669], [3.965, 7.948, 1.761], [7.686, 7.938, 10.651], [3.083, 9.536, 3.39], [7.934, 10.37, 4.162], [0.27, 10.561, 1.945], [3.164, 3.829, 7.491]], "Si": [[0.881, 1.314, 7.908], [7.051, 0.122, 7.182], [8.33, 0.956, 4.64], [8.447, 9.194, 0.344], [2.256, 7.154, 9.466], [7.863, 4.01, 9.566], [10.372, 2.457, 10.276], [4.263, 10.688, 6.914], [2.221, 5.109, 7.336], [0.934, 6.385, 1.293], [1.051, 6.351, 4.946], [6.829, 6.764, 9.951], [0.395, 1.193, 1.635], [10.644, 9.14, 1.464], [8.63, 9.0, 3.629], [7.426, 5.773, 7.194], [3.609, 2.367, 7.996], [10.423, 8.041, 9.521]]}}, "run_times": ["melt and quench on the learned potential PET-MAD-S 1.6 (with VASP's single points, to correct its pressure), 6 runs (103 atoms): 2,671 to 11,131 s each on 4 vCPUs (AMD EPYC, Intel Xeon).", "r²SCAN+rVV10 relaxation in VASP, 6 runs (103 atoms): 228 to 534 s each on 16 vCPUs (AMD EPYC, Intel Xeon).", "r²SCAN response to a field in VASP, 4 runs (103 atoms): 458 to 1,554 s each on 16 vCPUs (AMD EPYC, Intel Xeon).", "r²SCAN+rVV10 force constants in VASP, 4 runs (103 atoms): 311 to 730 s each on 16 vCPUs (AMD EPYC, Intel Xeon).", "r²SCAN+rVV10 elastic constants in VASP, 6 runs (103 atoms): 590 to 825 s each on 16 vCPUs (AMD EPYC, Intel Xeon).", "HSE06 levels in VASP, 4 runs (103 atoms): 96 to 198 s each on 16 vCPUs (AMD EPYC, Intel Xeon).", "r²SCAN optical spectrum in VASP, 4 runs (103 atoms): 371 to 855 s each on 16 vCPUs (AMD EPYC, Intel Xeon).", "r²SCAN response to a field in VASP (again, by damped steps, as the Born charges had missed their sum rule) (103 atoms): 1,775 s on 16 vCPUs (AMD EPYC)."]}